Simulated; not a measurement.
{"formula": "Cs2TeI2Br4", "space_group": "I4/mmm", "property": "orbital make-up of the electronic states", "method": {"name": "r²SCAN+rVV10, with Löwdin's projections of the states", "program": "our DFT code", "known_error": "In our tests on 61 crystals, our DFT code and VASP agreed within 0.05 eV on a centre and 1 point on a share nine times in ten, but another choice of orbitals often changes a share by 10 to 60% of itself, and typically moves a centre by 0.1 eV, or by 0.3 for an early metal's d and 0.7 for a metal's p."}, "notes": ["Our DFT code projects the states on free atoms' orbitals, made orthogonal by Löwdin's method, and our own script averages over energy, so counts and shares are approximate.", "A shell's centre is the mean energy of the middle 80% of its filled states, over all its element's atoms, and its marks are the means around their 10% and 90% points. Its count includes its share of the bonds, so a formally empty shell has one too.", "Energies are from the valence-band top, and states are counted down to −17 eV. A shell may have gaps between its marks, so its centre is a mean and needn't be a level. Weight in a distant band can pull a mark far out, and the centre too.", "The shares of the highest filled and the lowest empty state are means over any states that are degenerate with them. Those within 0.3 eV can differ, since a flatter band nearby can outweigh that state.", "The rest of the states lies in shells that aren't named, such as most elements' outer s, or in no orbital, as between the atoms. Most metals' empty p shells aren't projected on, so their neighbours' counts and shares take in part of that weight.", "The empty d shell of Cs isn't projected on, so the other atoms' shares take in part of that weight.", "These states are calculated without spin–orbit coupling, which would split Br 4p, Cs 5p, I 5p and Te 5p.", "The remaining notes are on the crystal's structure and ground state.", "The gap of a halide in r²SCAN+rVV10 is typically 25 to 35% too narrow, by our tests.", "With spin–orbit coupling a gap in r²SCAN+rVV10 is usually too narrow, so it needn't be nearer the real one than the gap without."], "values": {"filled_shells": {"Cs 5p": {"electrons_per_atom": 6.0, "centre_eV": -7.38, "lower_mark_eV": -7.4, "upper_mark_eV": -7.3}, "Te 5s": {"electrons_per_atom": 2.0, "centre_eV": -11.2, "lower_mark_eV": -15.2, "upper_mark_eV": -2.7}, "Te 5p": {"electrons_per_atom": 3.0, "centre_eV": null, "lower_mark_eV": null, "upper_mark_eV": -3.9}, "I 5p": {"electrons_per_atom": 5.4, "centre_eV": -1.35, "lower_mark_eV": -3.5, "upper_mark_eV": -0.6}, "Br 4p": {"electrons_per_atom": 5.5, "centre_eV": -1.98, "lower_mark_eV": -4.0, "upper_mark_eV": -0.9}}, "shares_within_0.3_eV_of_the_valence_band_top_percent": {"I 5p": 47, "Br 4p": 39, "Te 5s": 12, "the rest": 1}, "shares_within_0.3_eV_of_the_conduction_band_bottom_percent": {"Te 5p": 50, "I 5p": 24, "Br 4p": 18, "the rest": 8}, "shares_of_the_highest_filled_state_percent": {"I 5p": 49, "Br 4p": 37, "Te 5s": 13, "the rest": 1}, "shares_of_the_lowest_empty_state_percent": {"Te 5p": 52, "I 5p": 21, "Br 4p": 18, "the rest": 9}}, "structure": {"cell": {"a": 7.948, "c": 11.041}, "sites": [["Cs", "4d", 0, 0.5, 0.25], ["Te", "2a", 0, 0, 0], ["I", "4e", 0, 0, 0.2658], ["Br", "8h", 0.242, 0.242, 0]], "relaxed_in": "r²SCAN+rVV10", "starting_structure": "a calculated one from the Open Quantum Materials Database"}, "ground_state": {"method": "r²SCAN+rVV10", "program": "our DFT code", "energy_above_hull_meV_per_atom": 8, "magnetic_order": "none"}, "notes_on_the_results": {"notes": ["Part of Te 5p lies far down, among the s bands, which pull its lower mark down to −11.0 eV, and can pull its centre too, which comes out at −4.92 eV, so neither is given as a value.", "The highest energy at which Cs 5p holds most of the states is −7.28 eV, and the next band begins 2.30 eV above that.", "The remaining notes are on the crystal's structure and ground state.", "The crystal's relaxation began in space group I4/m with 9 atoms in the primitive cell, and ended within 0.03 Å of the higher symmetry of space group I4/mmm."]}, "run_times": {"this_property": ["Our DFT code, r²SCAN+rVV10 single point with density of states (9 atoms, 5×5×5 k-mesh, 10×10×10 k-mesh for the density of states): 17 s on 16 vCPUs (AMD EPYC)."]}}